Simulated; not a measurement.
{"formula": "BaPd2SnAs", "space_group": "I4/mmm", "property": "optical response and colour of a metal", "method": {"name": "r²SCAN", "program": "dft", "known_error": "In our tests on 21 metals, its reflectance near 633 nm missed the measured one by 4 percentage points in the median, but by 19 to 28 in copper, TiN and AuAl₂, and in an earlier test by 38 in VN."}, "notes": ["The spectrum is that of independent particles, without local fields or spin–orbit coupling. The free electrons' damping isn't calculated, but taken as 0.1 eV. The transitions between bands are smeared by 0.1 eV, and their lifetimes, which would smooth peaks and dips, are left out.", "A reflectance is a flat surface's at normal incidence, and the colour is that of its mirror reflection in daylight. They and ε are means over polarisations. The film is free-standing and has that mean ε, and the sunlight is AM1.5G. The sphere is far smaller than the wavelength, and a value for a range is a mean over photon energy.", "The lowest plasmon is taken as the first energy at which ε₁ rises through zero with an ε₂ under 2, or under 5 if that zero is sharp. The strongest peak of energy loss can lie far higher. Over 8 eV ε₁ often grazes zero, so the plasmon can be many eV wide, and another zero could have counted. Its energy hasn't been tested against measurement."], "structure": {"cell": {"a": 4.505, "c": 22.249}, "sites": [["Ba", "4e", 0, 0, 0.1144], ["Pd", "4c", 0, 0.5, 0], ["Pd", "4e", 0, 0, 0.319], ["Sn", "4d", 0, 0.5, 0.25], ["As", "4e", 0, 0, 0.4371]], "relaxed_in": "r²SCAN", "starting_structure": "a calculated one, made by putting other elements into a structure from the Materials Project or the Crystallography Open Database and relaxing it with the learned potential PET-OMat"}, "values": {"unscreened_plasma_energy_of_free_electrons_eV": 4.38, "least_unscreened_plasma_energy_over_polarisations_eV": 3.05, "polarisation_of_plasmon_and_onset": "across c", "lowest_plasmon_eV": 12.39, "interband_onset_eV": null, "reflectance_percent": {"450 nm": 39, "550 nm": 48, "633 nm": 52, "650 nm": 52}, "permittivity_at_633_nm": {"ε1": -3.1, "ε2": 13}, "interband_ε2": {"0.5 eV": 42, "0.75 eV": 34, "1 eV": 28, "1.25 eV": 18, "1.5 eV": 13, "2 eV": 12, "3 eV": 5.6, "5 eV": 6.3}, "plasmonic_quality_−ε1/ε2_at_633_nm": 0.25, "colour_CIELAB": {"L*": 75, "a*": 0, "b*": 10, "C*": 10}, "sunlight_absorbed_by_an_opaque_piece_percent": 44, "daylight_through_a_10_nm_film_percent": 40, "width_of_hyperbolic_range_eV": 0.0, "absorption_of_a_small_sphere_in_water_um2_per_um3": {"400 to 700 nm": 28, "700 to 1350 nm": 8.1}, "mean_interband_ε2_from_800_to_2500_nm": 26}, "ground_state": {"method": "r²SCAN", "program": "dft", "energy_above_hull_meV_per_atom": 25, "magnetic_order": "none"}, "notes_on_the_results": {"notes": ["The free electrons' plasma energy is 4.38 eV (4.9 across c and 3.0 along c). The plasmon is given for light polarised across c, where the crystal conducts best. That polarisation's ε₁ first rises through zero at 3.08 eV, but with an ε₂ of 5.1 that is too damped to count as a plasmon. The lowest zero that is sharp, or has little loss, is the plasmon at 12.39 eV.", "Up to 8 eV, the mean ε₂ of the transitions between bands has a local peak of 8.7 at 3.7 eV. For light polarised across c, the ε₂ of the transitions between bands is already over 1 at 0.3 eV, the lowest energy that is looked at, so no onset is given. A clear window, in which it stays under 1 just above the plasmon, is looked for only where the plasmon lies under 5 eV.", "Between 0.5 and 5 eV, a small sphere of it in water absorbs with its most prominent peak at 2.94 eV, where its cross-section for each volume is 39 μm² per μm³ and ε is −1.3 + 5.7i for the polarisation that absorbs most. By 5 eV that cross-section has risen further, to 59. The sphere's plasmon needs ε₁ near −3.5 and a small ε₂.", "From 5.38 eV to 6.54 eV, ε₁ is negative for one polarisation and positive for another, and that is the widest of several such stretches. But to count as hyperbolic it has to be larger in size than ε₂ in both, and no such range is 0.05 eV wide. Within that stretch it comes nearest at 5.50 eV, where ε is 0.98 + 6.1i across c and −1.3 + 8.0i along c."]}, "run_times": {"this_property": ["r²SCAN single point with independent-particle optics (10 atoms, 256 k-points, 128-point k-mesh for the optics, 171 bands, k·p interpolation between the k-points): 3.1 min on 4 vCPUs (Intel Xeon)."]}}